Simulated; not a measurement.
{"formula": "CsSn2Br5", "space_group": "I4/mcm", "property": "spin–orbit splittings at the band edges", "method": {"name": "r²SCAN with spin–orbit coupling", "program": "dft", "known_error": "In our tests on 11 semiconductors with no atom heavier than tellurium, r²SCAN's split-off energies were typically 5% under the measured ones (in Carrier and Wei, arXiv:cond-mat/0403409), while its gaps are usually too narrow, and its spin splittings have had only one test against measurement (Sakano et al., arXiv:1205.3005)."}, "notes": ["The bands, and so the gap, were made self-consistent with spin–orbit coupling, with no atom moved.", "The crystal has an inversion, which with time reversal keeps every level twofold, so no band's spins are split.", "Coordinates of k are in the reciprocal axes of the conventional cell.", "The remaining notes are on the crystal's structure and ground state.", "The gap of a halide in r²SCAN+rVV10 is typically 25 to 35% too narrow, by our tests."], "structure": {"cell": {"a": 8.443, "c": 15.165}, "sites": [["Cs", "4a", 0, 0, 0.25], ["Sn", "8h", 0.1818, 0.6818, 0], ["Br", "4c", 0, 0, 0], ["Br", "16l", 0.1582, 0.6582, 0.3698]], "relaxed_in": "r²SCAN+rVV10", "starting_structure": "a measured one from the Crystallography Open Database"}, "values": {"r²SCAN_gap_without_the_coupling_eV": 2.63, "r²SCAN_gap_with_the_coupling_eV": 2.56, "valence_top_at": "near k = (0.28, 0.27, 0.99)", "conduction_bottom_at": "near k = (0.01, 0, 0.96)", "valence_spin_splitting_meV": 0, "valence_spin_splitting_coefficient_α_eV_Å": 0, "conduction_spin_splitting_meV": 0, "conduction_spin_splitting_coefficient_α_eV_Å": 0}, "measured": ["Measured: optical gap 3.3 eV (powder, diffuse reflectance)."], "ground_state": {"method": "r²SCAN+rVV10", "program": "dft", "energy_above_hull_meV_per_atom": 0, "magnetic_order": "none"}, "notes_on_the_results": {"notes": ["Without the coupling, neither edge is a threefold level that lies clear of the other bands, so no split-off energy is given."]}, "run_times": {"this_property": ["r²SCAN single point, 2 runs (16 atoms): 9 s (16 k-points) and 16 s (75 k-points) on 4 vCPUs (AMD EPYC).", "r²SCAN single point with band energies, 2 runs (16 atoms, 16 k-points): 6 s (bands at 26 k-points) and 8 s (bands at 38 k-points) on 16 vCPUs (AMD EPYC).", "r²SCAN+SOC single point with band energies (16 atoms, 16 k-points, with a search for the band edges over many further k-points): 37 s on 16 vCPUs (AMD EPYC).", "Together these used 15 vCPU-minutes."]}}